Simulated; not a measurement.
{"formula": "K2SrPaSe4", "space_group": "P2/m", "property": "altermagnetism and spin splitting", "method": {"name": "r²SCAN+rVV10", "program": "dft", "known_error": "Its classing of a given order agreed with a second analysis for all 137 antiferromagnets in our tests, so it is as sure as the calculated order and structure."}, "notes": ["The values leave out spin–orbit coupling.", "The remaining notes are on the crystal's structure and ground state.", "Few compounds of Pa have been made, so a missing competing phase is likelier than usual.", "A partly filled 5f shell has several states in r²SCAN, and a calculation can end in one that is up to 0.1 eV per atom above the lowest, with another gap and another ranking of the magnetic orders.", "The moments on protactinium are the spins alone, without the orbital moment, which opposes the spin and is usually as large or larger. The real moments on protactinium, and their order, may be quite different, or they may vanish.", "r²SCAN puts the filled 5f levels of protactinium too high and the empty ones too low, so the real gap may be much wider than r²SCAN's.", "With spin–orbit coupling a gap in r²SCAN+rVV10 is usually too narrow, so it needn't be nearer the real one than the gap without.", "r²SCAN+rVV10 can choose the wrong magnetic order, or give one to a crystal that really has none."], "values": {"is_altermagnet": false, "largest_spin_moment_within_a_sphere_μB": 0.98}, "structure": {"cell": {"a": 7.577, "b": 4.361, "c": 7.93, "beta": 108.33}, "sites": [["K", "1a", 0, 0, 0], ["K", "1e", 0.5, 0.5, 0], ["Sr", "1f", 0, 0.5, 0.5], ["Pa", "1g", 0.5, 0, 0.5], ["Se", "2m", 0.2616, 0, 0.7143], ["Se", "2n", 0.28, 0.5, 0.2888]], "relaxed_in": "r²SCAN+rVV10", "starting_structure": "a calculated one from the Alexandria database"}, "ground_state": {"method": "r²SCAN+rVV10", "program": "dft", "energy_above_hull_meV_per_atom": 9, "magnetic_order": "antiferromagnetic"}, "notes_on_the_results": {"notes": ["In the calculated order, spins are opposed in all of the Pa–Pa pairs at 4.36 Å. The real crystal's pattern can be another.", "It isn't an altermagnet, since a translation takes one spin's atoms to the other's, which makes the two spins' bands the same at every k-point. None of the orders that were searched is one."]}}